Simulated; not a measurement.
{"formula": "BaHgS2", "space_group": "Pmc2_1", "property": "formation and cohesive energy", "units": {"formation energy": "eV per atom", "cohesive energy": "eV per atom"}, "notes": ["The measured volume is a single paper's, mostly at room temperature, and other papers' can differ from it by 1 or 2%.", "These energies are for 0 K, without zero-point motion, and without spin–orbit coupling unless their method names it.", "The starting structure is a measured one from the Crystallography Open Database, with 16 atoms in the primitive cell.", "A method without structure_from relaxed the crystal itself. Its time sums all of its runs on this crystal, with any search of magnetic orders. A method with structure_from starts from that ground state, whose runs its time leaves out, and so does one with relaxed_again_from, which then relaxes the crystal by its own method. Runs on elements and free atoms, which many crystals share, are mostly left out too. Machines differ, so like runs' times can differ severalfold. K-points are counted before symmetry."], "calculated": {"the local density approximation": [{"method": "LDA", "program": "our DFT code", "notes": ["Its PAW files were made for PBE, and in tests two programs' LDA formation energies typically differed by 0.01 eV per atom, and by 0.02 in oxides."], "values": {"formation energy": -1.255}, "volume_above_measured_percent": -6.2, "vCPU_hours": 0.11, "longest_run": "Our DFT code, LDA single point with band energies (16 atoms, 24 k-points, bands at 44 k-points): 21 s on 4 vCPUs (AMD EPYC)"}], "GGAs": [{"method": "BLYP", "program": "our DFT code", "values": {"formation energy": -1.16}, "volume_above_measured_percent": 11.5, "vCPU_hours": 0.12, "longest_run": "Our DFT code, BLYP single point with band energies (16 atoms, 24 k-points, bands at 44 k-points): 25 s on 4 vCPUs (AMD EPYC)"}, {"method": "PBE", "program": "VASP 6.6.1", "values": {"formation energy": -1.191}, "volume_above_measured_percent": 3.8, "notes_on_the_results": {"notes": ["Its formation energy is from bcc Ba (space group Im-3m), simple cubic Hg (space group Pm-3m, not its usual form) and orthorhombic S₈ (space group Fddd)."]}}, {"method": "PBE", "program": "our DFT code", "values": {"formation energy": -1.195}, "volume_above_measured_percent": 3.8, "vCPU_hours": 0.11, "longest_run": "Our DFT code, PBE single point with band energies (16 atoms, 24 k-points, bands at 44 k-points): 25 s on 4 vCPUs (AMD EPYC)"}, {"method": "PBEsol", "program": "our DFT code", "values": {"formation energy": -1.229}, "volume_above_measured_percent": -2.7, "vCPU_hours": 0.12, "longest_run": "Our DFT code, PBEsol single point with band energies (16 atoms, 24 k-points, bands at 46 k-points): 24 s on 4 vCPUs (AMD EPYC)"}, {"method": "PBEsol", "program": "VASP 6.6.1", "values": {"formation energy": -1.224}, "volume_above_measured_percent": -2.6}, {"method": "revPBE", "program": "our DFT code", "values": {"formation energy": -1.101}, "volume_above_measured_percent": 8.1, "vCPU_hours": 0.12, "longest_run": "Our DFT code, revPBE single point with band energies (16 atoms, 24 k-points, bands at 44 k-points): 26 s on 4 vCPUs (AMD EPYC)"}, {"method": "RPBE", "program": "our DFT code", "values": {"formation energy": -1.078}, "volume_above_measured_percent": 9.7, "vCPU_hours": 0.12, "longest_run": "Our DFT code, RPBE single point with band energies (16 atoms, 24 k-points, bands at 44 k-points): 26 s on 4 vCPUs (AMD EPYC)"}], "GGAs with dispersion forces": [{"method": "BEEF-vdW", "program": "VASP 6.6.1", "values": {"formation energy": -1.185}, "volume_above_measured_percent": 6.0, "notes_on_the_results": {"notes": ["Its formation energy is from bcc Ba (space group Im-3m), fcc Hg (space group Fm-3m, not its usual form; BEEF-vdW hardly binds mercury, so this is a much expanded insulator, and not the metal) and orthorhombic S₈ (space group Fddd)."]}}, {"method": "optB86b-vdW", "program": "VASP 6.6.1", "values": {"formation energy": -1.268}, "volume_above_measured_percent": -0.5}, {"method": "optB88-vdW", "program": "VASP 6.6.1", "values": {"formation energy": -1.293}, "volume_above_measured_percent": 1.4}, {"method": "PBE+D3", "program": "our DFT code", "values": {"formation energy": -1.255}, "volume_above_measured_percent": -1.0, "vCPU_hours": 0.11, "longest_run": "Our DFT code, PBE+D3 single point with band energies (16 atoms, 24 k-points, bands at 44 k-points): 24 s on 4 vCPUs (AMD EPYC)"}, {"method": "rev-vdW-DF2", "program": "VASP 6.6.1", "values": {"formation energy": -1.261}, "volume_above_measured_percent": 0.0}, {"method": "revPBE+D3", "program": "our DFT code", "values": {"formation energy": -1.261}, "volume_above_measured_percent": -1.5, "vCPU_hours": 0.12, "longest_run": "Our DFT code, revPBE+D3 single point with band energies (16 atoms, 24 k-points, bands at 44 k-points): 24 s on 4 vCPUs (AMD EPYC)"}, {"method": "rVV10", "program": "VASP 6.6.1", "values": {"formation energy": -1.245}, "volume_above_measured_percent": 2.8}, {"method": "vdW-DF-cx", "program": "VASP 6.6.1", "values": {"formation energy": -1.262}, "volume_above_measured_percent": -2.1}, {"method": "vdW-DF2", "program": "VASP 6.6.1", "values": {"formation energy": -1.245}, "volume_above_measured_percent": 11.1}, {"method": "vdW-DF3-opt2", "program": "VASP 6.6.1", "values": {"formation energy": -1.264}, "volume_above_measured_percent": -0.7}], "meta-GGAs": [{"method": "LAK", "program": "VASP 6.6.1", "values": {"formation energy": -1.312}, "volume_above_measured_percent": 6.6}, {"method": "MS2", "program": "VASP 6.6.1", "values": {"formation energy": -1.297}, "volume_above_measured_percent": 0.9}, {"method": "revTPSS", "program": "VASP 6.6.1", "notes": ["In our tests this functional took one or more elements, which it isn't run on, to energies that seem too low by over 0.1 eV per atom. A compound could do the same."], "values": {"formation energy": -1.249}, "volume_above_measured_percent": 1.0}, {"method": "r²SCAN", "program": "our DFT code", "values": {"formation energy": -1.39, "cohesive energy": 3.49}, "volume_above_measured_percent": 2.1, "vCPU_hours": 0.23, "longest_run": "Our DFT code, r²SCAN single point (16 atoms, 24 k-points, spin-polarised): 24 s on 4 vCPUs (AMD EPYC)"}, {"method": "r²SCAN", "program": "VASP 6.6.1", "values": {"formation energy": -1.393, "cohesive energy": 3.48}, "volume_above_measured_percent": 2.2}, {"method": "r²SCAN", "program": "ABINIT 10.8.3", "values": {"formation energy": -1.371}, "volume_above_measured_percent": 3.0}, {"method": "r²SCAN+D3", "program": "our DFT code", "values": {"formation energy": -1.412}, "volume_above_measured_percent": -0.1, "vCPU_hours": 0.18, "longest_run": "Our DFT code, r²SCAN+D3 single point with band energies (16 atoms, 24 k-points, bands at 8 k-points): 28 s on 4 vCPUs (Intel Xeon)"}, {"method": "r²SCAN+D4", "program": "our DFT code", "values": {"formation energy": -1.399}, "volume_above_measured_percent": 0.7, "vCPU_hours": 0.17, "longest_run": "Our DFT code, r²SCAN+D4 single point (16 atoms, 84 k-points): 26 s on 4 vCPUs (AMD EPYC)"}, {"method": "r²SCAN+rVV10", "program": "our DFT code", "values": {"formation energy": -1.403, "cohesive energy": 3.68}, "volume_above_measured_percent": -0.3, "vCPU_hours": 0.25, "longest_run": "Our DFT code, r²SCAN+rVV10 single point (16 atoms, 84 k-points): 66 s on 4 vCPUs (Intel Xeon)"}, {"method": "r²SCAN-L", "program": "VASP 6.6.1", "notes": ["In our tests this functional took one or more elements, which it isn't run on, to energies that seem too low by over 0.1 eV per atom. A compound could do the same."], "values": {"formation energy": -1.331}, "volume_above_measured_percent": 1.8}, {"method": "SCAN", "program": "VASP 6.6.1", "values": {"formation energy": -1.382}, "volume_above_measured_percent": 1.5}, {"method": "r²SCAN+rVV10, corrected for spin–orbit coupling", "program": "our DFT code", "structure_from": "r²SCAN+rVV10", "spin_orbit_shift_from": {"formation energy": "r²SCAN+rVV10+SOC in our DFT code"}, "values": {"formation energy": -1.41}, "vCPU_hours": 0.071, "longest_run": "Our DFT code, r²SCAN+rVV10+SOC single point with band energies (16 atoms, 12 k-points, bands at 11 k-points): 16 s on 16 vCPUs (AMD EPYC)"}, {"method": "r²SCAN, corrected for spin–orbit coupling", "program": "our DFT code", "structure_from": "r²SCAN", "spin_orbit_shift_from": {"formation energy": "r²SCAN+SOC in our DFT code"}, "values": {"formation energy": -1.399}, "vCPU_hours": 0.093, "longest_run": "Our DFT code, r²SCAN+SOC single point with band energies (16 atoms, 12 k-points, bands at 12 k-points): 21 s on 16 vCPUs (AMD EPYC)"}], "hybrid functionals": [{"method": "B3LYP", "program": "our DFT code", "values": {"formation energy": -1.323}, "volume_above_measured_percent": 8.4, "vCPU_hours": 0.93, "longest_run": "Our DFT code, B3LYP relaxation (16 atoms, 18 k-points, 7 steps): 74 s on 16 vCPUs (AMD EPYC)"}, {"method": "HSE06", "program": "our DFT code", "values": {"formation energy": -1.335}, "volume_above_measured_percent": 2.2, "vCPU_hours": 0.98, "longest_run": "Our DFT code, HSE06 single point with band energies (16 atoms, 32 k-points, bands at 2 k-points): 48 s on 32 vCPUs (Intel Xeon)"}, {"method": "HSE06", "program": "VASP 6.6.1", "values": {"formation energy": -1.328}, "volume_above_measured_percent": 1.7}, {"method": "HSE06+D3", "program": "our DFT code", "values": {"formation energy": -1.416}, "volume_above_measured_percent": -3.8, "vCPU_hours": 1.1, "longest_run": "Our DFT code, HSE06+D3 relaxation (16 atoms, 18 k-points, 6 steps): 2.1 min on 16 vCPUs (Intel Xeon)"}, {"method": "HSEsol", "program": "our DFT code", "values": {"formation energy": -1.361}, "volume_above_measured_percent": -2.1, "vCPU_hours": 2.0, "longest_run": "Our DFT code, HSEsol relaxation (16 atoms, 18 k-points, 5 steps): 4.4 min on 16 vCPUs (AMD EPYC)"}, {"method": "PBE0", "program": "our DFT code", "values": {"formation energy": -1.355}, "volume_above_measured_percent": 2.0, "vCPU_hours": 0.74, "longest_run": "Our DFT code, PBE0 relaxation (16 atoms, 18 k-points, 6 steps): 62 s on 16 vCPUs (AMD EPYC)"}, {"method": "r²SCAN0", "program": "our DFT code", "values": {"formation energy": -1.476}, "volume_above_measured_percent": 1.4, "vCPU_hours": 0.81, "longest_run": "Our DFT code, r²SCAN0 relaxation (16 atoms, 18 k-points, 5 steps): 82 s on 16 vCPUs (AMD EPYC)"}, {"method": "r²SCANh", "program": "our DFT code", "values": {"formation energy": -1.424}, "volume_above_measured_percent": 1.8, "vCPU_hours": 1.3, "longest_run": "Our DFT code, r²SCANh relaxation (16 atoms, 18 k-points, 5 steps): 2.8 min on 16 vCPUs (Intel Xeon)"}, {"method": "HSE06, corrected for spin–orbit coupling", "program": "our DFT code", "structure_from": "HSE06", "spin_orbit_shift_from": {"formation energy": "r²SCAN+SOC in our DFT code"}, "values": {"formation energy": -1.344}, "vCPU_hours": 1.6, "longest_run": "Our DFT code, HSE06+SOC single point with band energies (16 atoms, 8 k-points, bands at 2 k-points): 2.9 min on 32 vCPUs (Intel Xeon)"}]}, "without_a_value": [{"methods": ["AM05 in VASP"], "why": "It ran, and gave no value of this that we count. Its report says: Elemental S couldn't be calculated in AM05, so there is no formation energy."}, {"methods": ["OFR2 in VASP"], "why": "Our set-up doesn't run it."}], "notes_on_the_results": {"notes_on_several_methods": [{"methods": ["RPBE", "vdW-DF2", "LAK", "r²SCAN-L"], "note": "Its formation energy is from bcc Ba (space group Im-3m), fcc Hg (space group Fm-3m, not its usual form) and orthorhombic S₈ (space group Fddd)."}]}}